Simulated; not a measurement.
{"material": "amorphous Al₀.₇Sc₀.₃O₁.₅ on monolayer MoTe₂", "family": "amorphous insulators on monolayer channels", "design": {"channel": "MoTe2", "host": "Al", "guest": "Sc", "share": 0.3, "nitrogen": 0}, "what": "one periodic stack of amorphous Al₀.₇Sc₀.₃O₁.₅ and monolayer MoTe₂, with two interfaces", "formula": "Al45Mo12Sc19H8O100Te24", "method": "A stack is periodic, with one perfect trigonal prismatic sheet of 12 formula units between the two faces of a film of the insulator. The film was melted and quenched alone by the learned potential PET-MAD, with every mass set to 25 u, and four hydrogens on each face, which extra anions balance (two H₂O in an oxide). Restraints kept it within 21 Å, the anions apart, and each hydrogen on an anion near its face. That potential, with D3's dispersion, laid the sheet on the film and set the stack's height. Then r²SCAN+rVV10 relaxed its atoms for up to about eight steps at Γ, and r²SCAN at one other k-point lined up the sheet and the film's middle by the potentials at their atoms. The insulator's edges are medians over 6 cells of the glass alone, which PET-MAD quenched and r²SCAN relaxed. They are from PBE0 with 1/ε∞ of exact exchange, in one snapshot of PET-MAD's zero-point and 300 K vibrations. The sheet is cut from the 2H crystal, as r²SCAN+rVV10 relaxes that. Its edges are the free sheet's in HSE06, each moved as spin–orbit coupling moves r²SCAN's. The code is our DFT code, but for the crystal, the spin–orbit shifts and the glass's ε∞, which are VASP's.", "check_against_measurements": {"summary": "This method failed its check, against 20 barriers for holes by photoemission on MoS₂ and WS₂ of one or more layers. A change of insulator was 1.31 eV off (root mean square), where 0.5 was allowed and predicting no change gives 1.28. The values were 1.0 eV off, and the worst, one each of TiO₂ and ZnO, 2.5 eV. Three changes of channel on silica were 0.95 eV off, against 0.57. Six conduction edges by internal photoemission were from 0.4 eV too low to 1.4 eV too high. These figures are from before hydrogen was tethered to the anions in the melt. The channel's gap, which the barrier for electrons subtracts, is unchecked, as are the density, the permittivity and the bonds.", "properties": {}}, "caveats": ["The barriers rest on the dipoles of the film's faces, which the potential and the assumed amount of hydrogen set, and the standard errors leave that out. The potential feels no long-range field, and nothing keeps a film unpolarised. So a stack's barriers are for the film's middle, between faces whose own can differ by 2 eV. An insulator that is grown on a sheet may meet it quite differently, and its screening of the sheet's gap isn't included.", "A stack has a gap if r²SCAN gives it over 0.3 eV at its one k-point. The others are averaged in, and the mean is unsound if they are the majority.", "By our own rule, a cell is partly crystallised if its cations' strongest Bragg peak is over half a perfect crystal's. Glassy ones have 0.15 to 0.4 of it, and some lie between.", "The hybrid's gaps of these glasses can miss those of real films by about 2 eV either way. Silica's is 9.9 eV against a measured 8.9 (Afanas'ev and Stesmans, 2000).", "The quick quench leaves defects in some films, such as molecules of water, or silicon with under four anions."], "this_stack": {"electron_barrier_ev": 2.214, "hole_barrier_ev": 3.191, "r2scan_gap_at_one_k_point_ev": 1.476}, "mean_of_all_stacks": {"electron_barrier_ev": 1.855, "hole_barrier_ev": 3.55, "percent_with_a_gap": 100.0}, "partly_crystallised": false, "strongest_bragg_peak_of_the_cations": 0.2, "closest_pair_across_without_hydrogen": {"atoms": "Te–O", "angstrom": 3.03}, "hydrogens_on_no_anion": 0, "quench_ps": 14.4, "structure_from_learned_potential": {"lattice_angstrom": [[12.271, 0.0, 0.0], [-6.135, 10.627, 0.0], [0.0, 0.0, 24.424]], "sites_fractional": [["Mo", 0.1664, 0.6435, 0.0801], ["Te", 0.8352, 0.312, 0.0073], ["Te", 0.836, 0.3106, 0.1539], ["Mo", 0.3348, 0.9806, 0.0799], ["Te", 0.0013, 0.6447, 0.0066], ["Te", 0.002, 0.6452, 0.1546], ["Mo", 0.1682, 0.1444, 0.0778], ["Te", 0.8354, 0.8121, 0.0065], ["Te", 0.8341, 0.8117, 0.1534], ["Mo", 0.3353, 0.4778, 0.0777], ["Te", 0.0009, 0.1445, 0.005], ["Te", 0.0037, 0.1457, 0.153], ["Mo", 0.5019, 0.8115, 0.0796], ["Te", 0.1675, 0.4779, 0.0052], ["Te", 0.1691, 0.4776, 0.152], ["Mo", 0.503, 0.3101, 0.0775], ["Te", 0.1675, 0.9767, 0.0055], ["Te", 0.1677, 0.9801, 0.153], ["Mo", 0.6673, 0.6455, 0.0799], ["Te", 0.3354, 0.3105, 0.0037], ["Te", 0.3375, 0.31, 0.1493], ["Mo", 0.8357, 0.9792, 0.0797], ["Te", 0.5022, 0.6457, 0.0051], ["Te", 0.499, 0.6433, 0.1527], ["Mo", 0.6679, 0.1443, 0.08], ["Te", 0.3326, 0.812, 0.0083], ["Te", 0.335, 0.8118, 0.153], ["Mo", 0.8363, 0.4788, 0.0811], ["Te", 0.5018, 0.1428, 0.005], ["Te", 0.502, 0.1464, 0.1531], ["Mo", 0.0017, 0.8115, 0.0802], ["Te", 0.6711, 0.4792, 0.0074], ["Te", 0.666, 0.4774, 0.1533], ["Mo", 0.0023, 0.3109, 0.0793], ["Te", 0.6681, 0.978, 0.0061], ["Te", 0.6683, 0.9776, 0.1533], ["O", 0.2053, 0.4694, 0.6405], ["Sc", 0.1306, 0.9087, 0.7945], ["O", 0.0842, 0.7949, 0.7232], ["O", 0.1914, 0.7847, 0.8262], ["O", 0.5843, 0.7552, 0.5707], ["O", 0.3113, 0.3043, 0.5001], ["Al", 0.5016, 0.5415, 0.7646], ["O", 0.1644, 0.9538, 0.3523], ["O", 0.4618, 0.7914, 0.4741], ["O", 0.0554, 0.4658, 0.5475], ["Sc", 0.7079, 0.0001, 0.5922], ["Al", 0.1164, 0.621, 0.8129], ["Sc", 0.9413, 0.4937, 0.6041], ["O", 0.8693, 0.9866, 0.5733], ["O", 0.1566, 0.5916, 0.7465], ["O", 0.3183, 0.7362, 0.5745], ["Al", 0.5554, 0.2524, 0.628], ["Sc", 0.6324, 0.1757, 0.8101], ["O", 0.2366, 0.087, 0.565], ["Al", 0.4621, 0.6765, 0.521], ["Al", 0.7782, 0.2415, 0.6443], ["Sc", 0.4631, 0.4389, 0.283], ["O", 0.2374, 0.5797, 0.4022], ["O", 0.0691, 0.2505, 0.315], ["Sc", 0.971, 0.01, 0.6436], ["O", 0.506, 0.2979, 0.57], ["O", 0.9479, 0.5709, 0.429], ["O", 0.5676, 0.3763, 0.6786], ["O", 0.1971, 0.5497, 0.8482], ["Al", 0.7549, 0.426, 0.3205], ["O", 0.7109, 0.8507, 0.3489], ["Al", 0.7943, 0.0174, 0.3422], ["O", 0.3165, 0.2378, 0.7961], ["Al", 0.4317, 0.8388, 0.6288], ["O", 0.9519, 0.5585, 0.8235], ["Al", 0.3395, 0.7369, 0.422], ["Al", 0.2031, 0.5677, 0.5854], ["O", 0.0344, 0.9621, 0.4863], ["O", 0.1818, 0.5364, 0.2927], ["O", 0.5439, 0.0124, 0.7655], ["Al", 0.1798, 0.9842, 0.5102], ["Al", 0.2038, 0.8318, 0.3428], ["O", 0.3389, 0.4376, 0.345], ["O", 0.5943, 0.4829, 0.7894], ["O", 0.4124, 0.4715, 0.7047], ["O", 0.8051, 0.199, 0.5787], ["O", 0.1607, 0.3524, 0.7539], ["O", 0.7772, 0.5674, 0.7151], ["O", 0.9218, 0.7976, 0.3935], ["O", 0.0731, 0.6815, 0.3387], ["O", 0.5431, 0.5862, 0.5012], ["Sc", 0.188, 0.1947, 0.7324], ["Al", 0.7734, 0.786, 0.4002], ["O", 0.3088, 0.9929, 0.7682], ["O", 0.2797, 0.0779, 0.4534], ["Al", 0.8703, 0.3901, 0.8184], ["Al", 0.3909, 0.0211, 0.4306], ["O", 0.3105, 0.5385, 0.5371], ["Sc", 0.0807, 0.516, 0.4474], ["O", 0.1205, 0.3703, 0.4615], ["O", 0.8206, 0.7444, 0.5418], ["O", 0.9884, 0.3576, 0.8055], ["O", 0.5736, 0.9129, 0.6749], ["O", 0.5547, 0.0908, 0.4511], ["O", 0.617, 0.167, 0.6652], ["O", 0.9339, 0.0421, 0.3736], ["Al", 0.7579, 0.8205, 0.7497], ["O", 0.3088, 0.2077, 0.2957], ["O", 0.7899, 0.8811, 0.4587], ["O", 0.4131, 0.7652, 0.7825], ["Al", 0.5227, 0.9615, 0.5046], ["Sc", 0.8038, 0.5889, 0.7958], ["Sc", 0.2192, 0.9844, 0.6338], ["Al", 0.5685, 0.7014, 0.3418], ["Al", 0.4734, 0.4371, 0.6466], ["O", 0.6872, 0.2999, 0.3762], ["Sc", 0.9558, 0.2664, 0.7257], ["O", 0.4226, 0.1231, 0.3679], ["O", 0.4675, 0.0815, 0.8545], ["O", 0.2222, 0.0473, 0.8578], ["Al", 0.7099, 0.209, 0.4271], ["Al", 0.2229, 0.3817, 0.5123], ["Al", 0.1392, 0.3846, 0.8249], ["Sc", 0.0256, 0.2503, 0.3997], ["O", 0.076, 0.0682, 0.7863], ["Al", 0.3154, 0.2387, 0.4361], ["O", 0.394, 0.1371, 0.6517], ["O", 0.8831, 0.6292, 0.6274], ["O", 0.1092, 0.2773, 0.5599], ["Al", 0.9329, 0.6594, 0.3764], ["O", 0.327, 0.8937, 0.6594], ["Al", 0.2498, 0.794, 0.5258], ["Al", 0.5812, 0.5139, 0.4454], ["Sc", 0.1911, 0.7251, 0.6929], ["O", 0.0119, 0.8668, 0.6166], ["O", 0.7392, 0.3769, 0.6195], ["Al", 0.5235, 0.7932, 0.7285], ["Al", 0.0334, 0.4976, 0.3196], ["O", 0.7715, 0.2877, 0.8717], ["O", 0.3785, 0.7058, 0.6797], ["Sc", 0.0532, 0.9931, 0.4014], ["Al", 0.1684, 0.3163, 0.6249], ["O", 0.1305, 0.8319, 0.5413], ["O", 0.7519, 0.0937, 0.3962], ["Sc", 0.2732, 0.528, 0.7157], ["O", 0.143, 0.051, 0.6816], ["Al", 0.225, 0.2828, 0.318], ["O", 0.5235, 0.9544, 0.5778], ["O", 0.4341, 0.7104, 0.3558], ["O", 0.3248, 0.868, 0.3919], ["O", 0.8117, 0.0906, 0.2801], ["O", 0.5082, 0.2123, 0.7661], ["O", 0.55, 0.6144, 0.2835], ["Al", 0.6538, 0.6601, 0.558], ["O", 0.8569, 0.7683, 0.7806], ["Sc", 0.9218, 0.7553, 0.6899], ["Al", 0.6895, 0.0378, 0.7269], ["O", 0.6982, 0.4922, 0.4687], ["O", 0.005, 0.3986, 0.3782], ["O", 0.738, 0.379, 0.7843], ["Al", 0.3715, 0.1303, 0.8145], ["Sc", 0.3893, 0.9037, 0.8215], ["O", 0.3611, 0.9422, 0.499], ["O", 0.7221, 0.5734, 0.8771], ["Al", 0.362, 0.653, 0.8359], ["O", 0.4159, 0.7815, 0.8824], ["Al", 0.8845, 0.9027, 0.5186], ["Sc", 0.4492, 0.0541, 0.706], ["O", 0.9174, 0.5785, 0.5356], ["O", 0.6845, 0.0068, 0.5064], ["O", 0.823, 0.3279, 0.4738], ["Al", 0.3499, 0.2471, 0.5623], ["O", 0.3907, 0.5408, 0.8083], ["O", 0.0629, 0.2048, 0.6712], ["O", 0.3237, 0.3325, 0.6157], ["O", 0.6915, 0.914, 0.7627], ["O", 0.8028, 0.1072, 0.6719], ["O", 0.7956, 0.5732, 0.3421], ["Al", 0.5374, 0.2848, 0.3672], ["Al", 0.7275, 0.5075, 0.6473], ["O", 0.4732, 0.3512, 0.4144], ["O", 0.584, 0.3687, 0.3048], ["Al", 0.2962, 0.5583, 0.3412], ["Al", 0.9546, 0.7283, 0.5676], ["Al", 0.3008, 0.0727, 0.3185], ["O", 0.1126, 0.627, 0.6273], ["O", 0.1873, 0.2039, 0.3919], ["O", 0.9226, 0.3644, 0.6711], ["O", 0.2074, 0.6938, 0.4721], ["O", 0.5968, 0.6946, 0.7383], ["Sc", 0.9463, 0.2739, 0.5262], ["Al", 0.8314, 0.4849, 0.4785], ["Al", 0.6068, 0.3707, 0.7495], ["O", 0.7797, 0.1814, 0.7658], ["O", 0.2748, 0.3727, 0.25], ["Al", 0.1782, 0.1617, 0.841], ["O", 0.1485, 0.2755, 0.8671], ["O", 0.8843, 0.4308, 0.2891], ["O", 0.6195, 0.5537, 0.6143], ["O", 0.932, 0.15, 0.4698], ["O", 0.6259, 0.6421, 0.3974], ["O", 0.846, 0.8714, 0.6887], ["Al", 0.7858, 0.0243, 0.455], ["O", 0.2951, 0.9352, 0.2842], ["H", 0.3578, 0.9293, 0.2628], ["H", 0.0059, 0.2093, 0.287], ["H", 0.7972, 0.1607, 0.2784], ["H", 0.2432, 0.4315, 0.2525], ["H", 0.7342, 0.5505, 0.9137], ["H", 0.3884, 0.7734, 0.92], ["H", 0.8072, 0.253, 0.8964], ["H", 0.6346, 0.5175, 0.8671]]}, "structure_after_r2scan": {"lattice_angstrom": [[12.271, 0.0, 0.0], [-6.135, 10.627, 0.0], [0.0, 0.0, 24.424]], "sites_fractional": [["Mo", 0.1344, 0.5895, 0.0781], ["Te", 0.8179, 0.2719, 0.012], ["Te", 0.8196, 0.2724, 0.1458], ["Mo", 0.3184, 0.957, 0.0787], ["Te", 0.9845, 0.6055, 0.001], ["Te", 0.9859, 0.6065, 0.1558], ["Mo", 0.1362, 0.09, 0.0763], ["Te", 0.82, 0.7739, 0.0107], ["Te", 0.8182, 0.7723, 0.1454], ["Mo", 0.3176, 0.4524, 0.0758], ["Te", 0.9837, 0.105, 0.0], ["Te", 0.9868, 0.1067, 0.1543], ["Mo", 0.5004, 0.7722, 0.0781], ["Te", 0.1502, 0.4389, 0.9999], ["Te", 0.1514, 0.4383, 0.1531], ["Mo", 0.502, 0.2715, 0.0767], ["Te", 0.1521, 0.9381, 0.0004], ["Te", 0.1502, 0.9407, 0.1546], ["Mo", 0.6369, 0.5916, 0.0772], ["Te", 0.3191, 0.2708, 0.0085], ["Te", 0.3203, 0.2711, 0.1423], ["Mo", 0.8185, 0.9544, 0.0782], ["Te", 0.4853, 0.6067, 0.0002], ["Te", 0.4821, 0.6026, 0.1532], ["Mo", 0.6362, 0.0893, 0.0789], ["Te", 0.3165, 0.773, 0.0139], ["Te", 0.3179, 0.773, 0.146], ["Mo", 0.8198, 0.4555, 0.0787], ["Te", 0.4859, 0.1038, 0.001], ["Te", 0.4862, 0.1073, 0.1552], ["Mo", 0.001, 0.7724, 0.0781], ["Te", 0.6533, 0.4393, 0.0018], ["Te", 0.6507, 0.4397, 0.1544], ["Mo", 0.0002, 0.2717, 0.0771], ["Te", 0.6518, 0.9393, 0.0015], ["Te", 0.6516, 0.9374, 0.1555], ["O", 0.2136, 0.4806, 0.6398], ["Sc", 0.1179, 0.8853, 0.7952], ["O", 0.088, 0.8002, 0.7188], ["O", 0.181, 0.7751, 0.8265], ["O", 0.5869, 0.7603, 0.5719], ["O", 0.3168, 0.3114, 0.5002], ["Al", 0.5114, 0.5605, 0.7638], ["O", 0.1696, 0.9612, 0.3532], ["O", 0.4692, 0.8007, 0.4746], ["O", 0.0597, 0.4733, 0.5474], ["Sc", 0.7181, 0.0185, 0.5933], ["Al", 0.1077, 0.6098, 0.8111], ["Sc", 0.9474, 0.5025, 0.6042], ["O", 0.8735, 0.9974, 0.5737], ["O", 0.1648, 0.5986, 0.7456], ["O", 0.3272, 0.7446, 0.5751], ["Al", 0.5561, 0.2567, 0.6309], ["Sc", 0.6176, 0.1853, 0.8169], ["O", 0.2399, 0.0945, 0.5668], ["Al", 0.466, 0.6848, 0.522], ["Al", 0.7839, 0.2567, 0.6481], ["Sc", 0.4723, 0.4484, 0.2827], ["O", 0.2402, 0.5899, 0.4012], ["O", 0.0762, 0.2517, 0.3143], ["Sc", 0.9777, 0.0194, 0.6436], ["O", 0.5089, 0.2992, 0.5714], ["O", 0.9518, 0.5789, 0.4289], ["O", 0.5684, 0.3825, 0.6795], ["O", 0.1979, 0.5527, 0.8482], ["Al", 0.7601, 0.433, 0.3205], ["O", 0.7151, 0.8592, 0.3501], ["Al", 0.7967, 0.0259, 0.3418], ["O", 0.3032, 0.2325, 0.7962], ["Al", 0.4393, 0.8475, 0.6301], ["O", 0.9434, 0.5496, 0.8142], ["Al", 0.3451, 0.745, 0.4229], ["Al", 0.2087, 0.5762, 0.5843], ["O", 0.0385, 0.971, 0.4868], ["O", 0.1856, 0.543, 0.2925], ["O", 0.5508, 0.0272, 0.7728], ["Al", 0.1825, 0.9926, 0.5116], ["Al", 0.2092, 0.8391, 0.3435], ["O", 0.3439, 0.4475, 0.345], ["O", 0.5925, 0.4913, 0.7894], ["O", 0.4258, 0.4903, 0.7032], ["O", 0.8137, 0.2131, 0.5824], ["O", 0.1695, 0.3642, 0.7526], ["O", 0.7791, 0.5849, 0.7134], ["O", 0.9252, 0.8057, 0.3942], ["O", 0.0778, 0.6887, 0.3392], ["O", 0.5464, 0.5935, 0.5013], ["Sc", 0.1856, 0.2018, 0.7314], ["Al", 0.7771, 0.7952, 0.4012], ["O", 0.3038, 0.9838, 0.7688], ["O", 0.2856, 0.0853, 0.4553], ["Al", 0.8578, 0.3733, 0.8077], ["Al", 0.3968, 0.0288, 0.4323], ["O", 0.3144, 0.5459, 0.536], ["Sc", 0.0854, 0.5247, 0.4474], ["O", 0.1263, 0.3797, 0.4605], ["O", 0.824, 0.7525, 0.5418], ["O", 0.9959, 0.3672, 0.8033], ["O", 0.5745, 0.9332, 0.6808], ["O", 0.5608, 0.0987, 0.4521], ["O", 0.6221, 0.1773, 0.6691], ["O", 0.9357, 0.05, 0.3748], ["Al", 0.7741, 0.8417, 0.7532], ["O", 0.3194, 0.2169, 0.2987], ["O", 0.7938, 0.89, 0.4599], ["O", 0.4189, 0.781, 0.7837], ["Al", 0.5302, 0.9701, 0.5056], ["Sc", 0.8018, 0.5888, 0.7937], ["Sc", 0.2222, 0.9903, 0.6359], ["Al", 0.573, 0.7105, 0.3426], ["Al", 0.4794, 0.4469, 0.6461], ["O", 0.6922, 0.3084, 0.377], ["Sc", 0.9668, 0.2756, 0.7252], ["O", 0.4282, 0.1302, 0.3701], ["O", 0.4497, 0.0845, 0.8573], ["O", 0.1932, 0.0334, 0.8506], ["Al", 0.7152, 0.2172, 0.4274], ["Al", 0.2283, 0.3894, 0.511], ["Al", 0.1429, 0.3896, 0.8246], ["Sc", 0.031, 0.2589, 0.3991], ["O", 0.0549, 0.0921, 0.7813], ["Al", 0.3202, 0.2449, 0.4363], ["O", 0.3969, 0.14, 0.6551], ["O", 0.8887, 0.6365, 0.627], ["O", 0.1155, 0.2867, 0.5589], ["Al", 0.9368, 0.6677, 0.3762], ["O", 0.3309, 0.8995, 0.6587], ["Al", 0.2559, 0.8025, 0.5273], ["Al", 0.5848, 0.5217, 0.4455], ["Sc", 0.1967, 0.7316, 0.6925], ["O", 0.0134, 0.8754, 0.615], ["O", 0.7443, 0.3847, 0.6222], ["Al", 0.5338, 0.8106, 0.7316], ["Al", 0.0383, 0.5079, 0.3195], ["O", 0.7687, 0.301, 0.8703], ["O", 0.391, 0.7176, 0.681], ["Sc", 0.0557, 0.0007, 0.4013], ["Al", 0.1754, 0.3278, 0.6236], ["O", 0.1351, 0.8396, 0.5412], ["O", 0.7578, 0.1035, 0.3971], ["Sc", 0.2834, 0.5385, 0.7155], ["O", 0.143, 0.0545, 0.6829], ["Al", 0.2347, 0.2921, 0.3183], ["O", 0.5327, 0.9632, 0.5793], ["O", 0.4384, 0.719, 0.3568], ["O", 0.3286, 0.8755, 0.3937], ["O", 0.7938, 0.0882, 0.2795], ["O", 0.4936, 0.2107, 0.7678], ["O", 0.5555, 0.6234, 0.2847], ["Al", 0.6575, 0.6674, 0.5578], ["O", 0.8749, 0.7823, 0.7808], ["Sc", 0.9233, 0.7643, 0.6888], ["Al", 0.6972, 0.0596, 0.733], ["O", 0.7025, 0.5002, 0.4683], ["O", 0.0096, 0.406, 0.3775], ["O", 0.7245, 0.3833, 0.7825], ["Al", 0.3519, 0.1221, 0.8133], ["Sc", 0.3852, 0.9078, 0.8246], ["O", 0.3689, 0.9495, 0.5004], ["O", 0.732, 0.5864, 0.8772], ["Al", 0.3605, 0.6618, 0.8351], ["O", 0.4085, 0.7846, 0.8841], ["Al", 0.8889, 0.9116, 0.5196], ["Sc", 0.4529, 0.0539, 0.7079], ["O", 0.9215, 0.5858, 0.5352], ["O", 0.6941, 0.0216, 0.5077], ["O", 0.8283, 0.336, 0.4744], ["Al", 0.3544, 0.254, 0.5625], ["O", 0.3932, 0.5561, 0.8037], ["O", 0.0682, 0.2154, 0.6687], ["O", 0.3296, 0.3408, 0.616], ["O", 0.7061, 0.9356, 0.7655], ["O", 0.8098, 0.1246, 0.6774], ["O", 0.8014, 0.5813, 0.3411], ["Al", 0.5421, 0.2923, 0.3675], ["Al", 0.7318, 0.5156, 0.6477], ["O", 0.4772, 0.3591, 0.4145], ["O", 0.5899, 0.3758, 0.3052], ["Al", 0.3006, 0.5674, 0.3409], ["Al", 0.958, 0.7352, 0.5671], ["Al", 0.3077, 0.0794, 0.32], ["O", 0.1193, 0.6367, 0.6256], ["O", 0.1916, 0.2112, 0.3926], ["O", 0.9317, 0.3787, 0.6733], ["O", 0.2136, 0.7001, 0.4742], ["O", 0.6108, 0.7157, 0.7424], ["Sc", 0.9508, 0.2819, 0.5267], ["Al", 0.8352, 0.4923, 0.4783], ["Al", 0.589, 0.3685, 0.7516], ["O", 0.7826, 0.2106, 0.7693], ["O", 0.2874, 0.3784, 0.2489], ["Al", 0.1578, 0.1575, 0.8378], ["O", 0.1474, 0.28, 0.8675], ["O", 0.8892, 0.4373, 0.289], ["O", 0.6249, 0.5594, 0.613], ["O", 0.9392, 0.1598, 0.47], ["O", 0.6305, 0.6504, 0.3981], ["O", 0.8509, 0.8836, 0.6893], ["Al", 0.7927, 0.0344, 0.4552], ["O", 0.3036, 0.9431, 0.2859], ["H", 0.3696, 0.9398, 0.266], ["H", 0.0404, 0.2661, 0.2821], ["H", 0.8, 0.1696, 0.278], ["H", 0.2597, 0.4401, 0.2493], ["H", 0.7619, 0.5671, 0.9104], ["H", 0.3714, 0.77, 0.9204], ["H", 0.8037, 0.2764, 0.9], ["H", 0.6424, 0.5268, 0.8751]]}, "definitions": "The barrier for holes is the channel's valence edge less the insulator's, and that for electrons is the insulator's conduction edge less the channel's. By our own rule, the glass's valence edge passes over one filled level for every 20 anions, which in oxides usually puts it 0.2 to 0.7 eV under the highest, and with nitrogen can put it further. Its conduction edge passes over up to as many empty levels that are spread over fewer than ten atoms.", "run_times": ["r²SCAN and HSE06 on the channel in our DFT code, 2 runs (3 to 12 atoms): 17 to 235 s each on 16 vCPUs (AMD EPYC, Intel Xeon).", "melt, quench and vibrations of the glass with PET-MAD, 6 runs (115 atoms): 1,125 to 2,298 s each on 4 vCPUs (AMD EPYC, Intel Xeon).", "r²SCAN relaxation of the glass in our DFT code, 6 runs (115 atoms): 76 to 217 s each on 16 vCPUs (AMD EPYC, Intel Xeon).", "levels of the glass in our DFT code, once with HSE06 and twice with dielectric-dependent PBE0, 6 runs (115 atoms): 185 to 466 s each on 16 vCPUs (AMD EPYC, Intel Xeon).", "melt and quench of the film with PET-MAD, 16 runs (172 atoms): 2,615 to 3,579 s each on 4 vCPUs (AMD EPYC).", "relaxation of the sheet on the film with PET-MAD and D3, 16 runs (208 atoms): 387 to 1,013 s each on 4 vCPUs (AMD EPYC, Intel Xeon).", "r²SCAN+rVV10 relaxation of the stack in our DFT code, 16 runs (208 atoms): 104 to 449 s each on 16 vCPUs (AMD EPYC, Intel Xeon)."]}